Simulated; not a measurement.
{"formula": "Hf2Mn", "space_group": "C2/m", "property": "magnetic ground state among collinear orders", "method": {"name": "r²SCAN", "program": "dft", "known_error": "On metals of V to Ni other than oxides and halides in our tests, it told rightly whether a magnet has a net moment or is an antiferromagnet in 82 of 96, made strong magnets' net moments 14% too large on average, and gave moments to 13 of 22 that have no magnetic order. Its competing phases and elements may have used any of our builds. Put on one zero, their energies agreed within 0.13 meV per atom in nine of ten, but about one magnetic run in fifty ended in another state."}, "notes": ["The moments are spins alone, and a site's is that within a sphere whose radius is about 0.4 of its atom's shortest bond.", "A label such as Hf1 counts that element's sites, in the structure's order.", "The values with spin–orbit coupling rest on a further run, with no atom moved and the spins started along c. All the others leave it out.", "Plain r²SCAN's moments in the antiferromagnetic metals that we tested were about right where the measured ones are large, but 1 to 2 μB too high where those are about 2 μB or less. Plain r²SCAN also gives moments, small or large, to many metals that have no magnetic order.", "r²SCAN's large moments on Mn made several metals' volumes over 5% too large in our tests."], "caution": "Some of these results are doubtful; see the notes after them.", "values": {"magnetic_order": "antiferromagnetic", "kind_of_order_is_decided_in_this_method": true, "net_moment_μB_per_formula_unit": 0.0, "site_moments_μB": {"Hf1": [0.2, -0.2], "Hf2": [0.16, -0.16], "Mn": [3.53, -3.53]}, "with_spin_orbit": {"sizes_of_spin_moments_μB": {"Hf": 0.18, "Mn": 3.53}}, "without_it_on_the_same_k_points": {"sizes_of_spin_moments_μB": {"Hf": 0.18, "Mn": 3.53}}, "list_of_orders": [{"order": "the ground state's order (spins opposed in none of the Mn–Mn pairs at 2.71 Å, none at 3.13 Å, all at 4.85 Å, all at 4.89 Å and none at 7.00 Å)", "energy_meV_per_magnetic_atom": -12.1}, {"order": "spins opposed in none of the Mn–Mn pairs at 2.71 Å, none at 3.13 Å, all at 4.85 Å, none at 4.89 Å and all at 7.00 Å", "energy_meV_per_magnetic_atom": -1.3}, {"order": "parallel spins", "energy_meV_per_magnetic_atom": 0}, {"order": "spins opposed in none of the Mn–Mn pairs at 2.71 Å, none at 3.13 Å, none at 4.85 Å, all at 4.89 Å and all at 7.00 Å", "energy_meV_per_magnetic_atom": 30}, {"order": "spins opposed in all of the Mn–Mn pairs at 2.71 Å, none at 3.13 Å, all at 4.85 Å, none at 4.89 Å and none at 7.00 Å", "energy_meV_per_magnetic_atom": 122}]}, "structure": {"cell": {"a": 10.997, "b": 3.146, "c": 8.055, "beta": 121.68}, "sites": [["Hf", "4i", 0.0965, 0, 0.3531], ["Hf", "4i", 0.3538, 0, 0.9555], ["Mn", "4i", 0.3686, 0, 0.3332]], "relaxed_in": "r²SCAN", "starting_structure": "a guess, made by putting other elements into a known structure and scaling its cell"}, "ground_state": {"method": "r²SCAN", "program": "dft", "energy_above_hull_meV_per_atom": 86}, "notes_on_the_results": {"notes": ["By their coarse meshes of k-points, the list's energies can be several meV off.", "Another structure of this formula, one from the Materials Project in space group Fd-3m, lies 48 meV per atom below the crystal.", "Spins are parallel out to 4.16 Å, and opposed in all of the Mn–Mn pairs at 4.84 Å and in all at 4.88 Å. The spins form alternating (1 0 −1) layers, 3.9 Å apart.", "This is the lowest state found from 17 collinear starts. The list's distances and energies, per Mn, are from rougher runs with fewer k-points, on the structure relaxed from parallel spins. With the two compared states relaxed and with the full k-points, this state lies 21 meV per Mn below parallel spins. The list leaves out further states, from +54 up."]}}